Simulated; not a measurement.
{"formula": "SnSO4", "space_group": "Pnma", "property": "phonon spectrum", "method": {"name": "harmonic phonons by finite displacements in r²SCAN+rVV10", "program": "The DFT code for the forces and phonopy 4.13 for the interpolation, with our own scripts for the force constants and sums", "known_error": "In our tests of r²SCAN on insulators without moments, the highest optical frequency at Γ, without any longitudinal shift, was typically 1.3% from the measured one (91 crystals) and the entropy at 298 K 1.2% (62), with nine in ten within about 6 and 4%, but one soft polar mode was 30% too low."}, "notes": ["The force constants are from frozen waves at 8 distinct wavevectors, on a superlattice that is at least 10 Å across.", "The LO–TO splitting is from Born charges and ε∞ found by perturbation theory with r²SCAN.", "The optical frequencies at Γ are without the shift of the longitudinal modes.", "The sums over the modes are given whether or not the crystal survives to each temperature, and leave out anharmonicity and thermal expansion.", "An instability between the calculated wavevectors could be missed, as could a weak one to a uniform strain.", "The Debye temperature is that of a Debye spectrum with the same mean frequency, and can lie far from the usual one, which rests on the sound waves.", "The dispersion's lines are in the reciprocal axes of the conventional cell, and run from Γ up to the wave that doubles the primitive cell. A point with * is interpolated, which is least sure for the lowest branches, and can make a real mode imaginary. At ζ = 0 the longitudinal modes have their shift for that direction.", "Wavevectors q are in the reciprocal axes of the conventional cell.", "The values leave out spin–orbit coupling.", "The remaining notes are on the crystal's structure and ground state.", "The gap in r²SCAN+rVV10 is typically 20 to 30% too narrow, by our tests."], "caution": "Some of these results are doubtful; see the notes after them.", "structure": {"cell": {"a": 8.75, "b": 5.339, "c": 7.093}, "sites": [["Sn", "4c", 0.2153, 0.25, 0.2167], ["S", "4c", 0.0775, 0.25, 0.6767], ["O", "4c", 0.2014, 0.25, 0.5317], ["O", "4c", 0.4244, 0.25, 0.9036], ["O", "8d", 0.1002, 0.0229, 0.7963]], "relaxed_in": "r²SCAN+rVV10", "starting_structure": "a calculated one from the Materials Project"}, "values": {"has_imaginary_modes": false, "highest_frequency_cm-1": 1245, "optical_frequencies_at_gamma_cm-1": [36, 42, 50, 57, 60, 75, 78, 79, 89, 103, 104, 107, 109, 112, 113, 115, 135, 141, 155, 156, 158, 159, 163, 169, 169, 213, 218, 220, 225, 230, 235, 270, 271, 421, 422, 429, 445, 451, 453, 460, 466, 574, 574, 575, 576, 583, 587, 587, 588, 632, 643, 655, 661, 973, 979, 980, 984, 1015, 1019, 1025, 1026, 1030, 1044, 1048, 1059, 1172, 1172, 1189, 1241], "highest_longitudinal_frequency_at_gamma_cm-1": 1245, "frequencies_at_zone_boundary_cm-1": {"q = (1/2, 0, 0)": [28, 28, 31, 31, 55, 55, 59, 59, 79, 79, 90, 90, 93, 93, 99, 99, 112, 112, 128, 128, 145, 145, 163, 163, 167, 167, 177, 177, 213, 213, 232, 232, 248, 248, 275, 275, 421, 421, 440, 440, 452, 452, 458, 458, 574, 574, 576, 576, 585, 585, 588, 588, 645, 645, 661, 661, 979, 979, 983, 983, 1018, 1018, 1026, 1026, 1036, 1036, 1054, 1054, 1181, 1181, 1243, 1243], "q = (1/2, 0, 1/2)": [36, 36, 50, 50, 51, 51, 72, 72, 74, 74, 87, 87, 99, 99, 103, 103, 105, 105, 128, 128, 147, 147, 162, 162, 167, 167, 184, 184, 213, 213, 234, 234, 251, 251, 264, 264, 421, 421, 430, 430, 452, 452, 459, 459, 575, 575, 579, 579, 587, 587, 588, 588, 648, 648, 652, 652, 976, 976, 981, 981, 1030, 1030, 1032, 1032, 1046, 1046, 1062, 1062, 1184, 1184, 1212, 1212], "q = (0, 0, 1/2)": [37, 37, 37, 37, 52, 52, 71, 71, 82, 82, 90, 90, 93, 93, 110, 110, 110, 110, 129, 129, 142, 142, 149, 149, 171, 171, 187, 187, 213, 213, 234, 234, 247, 247, 269, 269, 419, 419, 436, 436, 447, 447, 463, 463, 575, 575, 580, 580, 587, 587, 588, 588, 636, 636, 658, 658, 976, 976, 981, 981, 1025, 1025, 1037, 1037, 1039, 1039, 1092, 1092, 1174, 1174, 1207, 1207], "q = (0, 1/2, 0)": [37, 37, 60, 60, 62, 62, 64, 64, 80, 80, 90, 90, 97, 97, 116, 116, 124, 124, 146, 146, 149, 149, 159, 159, 164, 164, 165, 165, 222, 222, 236, 236, 245, 245, 245, 245, 425, 425, 427, 427, 460, 460, 493, 493, 575, 575, 576, 576, 588, 588, 595, 595, 638, 638, 641, 641, 975, 975, 977, 977, 1016, 1016, 1019, 1019, 1063, 1063, 1123, 1123, 1170, 1170, 1197, 1197], "q = (0, 1/2, 1/2)": [39, 39, 41, 41, 59, 59, 76, 76, 80, 80, 93, 93, 106, 106, 108, 108, 135, 135, 136, 136, 151, 151, 157, 157, 158, 158, 173, 173, 222, 222, 230, 230, 250, 250, 265, 265, 419, 419, 423, 423, 458, 458, 490, 490, 574, 574, 576, 576, 589, 589, 598, 598, 637, 637, 638, 638, 975, 975, 978, 978, 1021, 1021, 1025, 1025, 1063, 1063, 1127, 1127, 1176, 1176, 1189, 1189], "q = (1/2, 1/2, 0)": [46, 46, 46, 46, 67, 67, 67, 67, 86, 86, 86, 86, 105, 105, 105, 105, 135, 135, 135, 135, 153, 153, 153, 153, 164, 164, 164, 164, 229, 229, 229, 229, 245, 245, 245, 245, 426, 426, 426, 426, 478, 478, 478, 478, 576, 576, 576, 576, 592, 592, 592, 592, 639, 639, 639, 639, 976, 976, 976, 976, 1019, 1019, 1019, 1019, 1087, 1087, 1087, 1087, 1187, 1187, 1187, 1187], "q = (1/2, 1/2, 1/2)": [47, 47, 47, 47, 66, 66, 66, 66, 89, 89, 89, 89, 106, 106, 106, 106, 132, 132, 132, 132, 154, 154, 154, 154, 166, 166, 166, 166, 225, 225, 225, 225, 258, 258, 258, 258, 421, 421, 421, 421, 475, 475, 475, 475, 575, 575, 575, 575, 594, 594, 594, 594, 638, 638, 638, 638, 976, 976, 976, 976, 1022, 1022, 1022, 1022, 1094, 1094, 1094, 1094, 1184, 1184, 1184, 1184]}, "dispersion_cm-1": {"(ζ, 0, 0)": {"ζ = 0": [0, 0, 0, 36, 42, 50, 57, 60, 78, 79, 84, 89, 103, 104, 107, 109, 112, 115, 115, 135, 141, 156, 158, 159, 163, 169, 169, 179, 213, 220, 225, 230, 235, 270, 271, 274, 421, 422, 429, 445, 451, 453, 460, 466, 574, 574, 576, 577, 583, 587, 587, 588, 632, 655, 660, 661, 979, 980, 980, 984, 1015, 1019, 1025, 1026, 1030, 1044, 1048, 1063, 1172, 1189, 1241, 1245], "ζ = 1/4*": [17, 18, 30, 37, 39, 52, 57, 66, 75, 82, 86, 88, 95, 102, 105, 105, 110, 114, 117, 137, 138, 153, 160, 161, 163, 170, 173, 179, 213, 217, 229, 234, 235, 261, 274, 275, 421, 422, 432, 447, 449, 453, 457, 463, 574, 574, 576, 577, 584, 587, 588, 588, 636, 652, 660, 661, 979, 980, 981, 984, 1016, 1019, 1025, 1029, 1030, 1042, 1049, 1060, 1175, 1187, 1241, 1244], "ζ = 1/2": [28, 28, 31, 31, 55, 55, 59, 59, 79, 79, 90, 90, 93, 93, 99, 99, 112, 112, 128, 128, 145, 145, 163, 163, 167, 167, 177, 177, 213, 213, 232, 232, 248, 248, 275, 275, 421, 421, 440, 440, 452, 452, 458, 458, 574, 574, 576, 576, 585, 585, 588, 588, 645, 645, 661, 661, 979, 979, 983, 983, 1018, 1018, 1026, 1026, 1036, 1036, 1054, 1054, 1181, 1181, 1243, 1243]}, "(0, ζ, 0)": {"ζ = 0": [0, 0, 0, 36, 42, 50, 57, 60, 75, 79, 89, 103, 104, 107, 108, 109, 112, 113, 115, 135, 141, 155, 156, 159, 163, 169, 169, 186, 213, 218, 220, 230, 235, 270, 271, 273, 421, 422, 429, 445, 451, 453, 460, 476, 574, 575, 576, 583, 587, 587, 588, 590, 632, 643, 655, 661, 973, 979, 980, 984, 1015, 1019, 1026, 1030, 1044, 1048, 1059, 1150, 1172, 1172, 1189, 1241], "ζ = 1/4*": [26, 35, 36, 57, 60, 62, 63, 71, 71, 74, 83, 92, 93, 103, 112, 116, 116, 133, 135, 136, 147, 150, 152, 156, 158, 167, 172, 178, 212, 214, 235, 236, 240, 254, 257, 263, 422, 423, 426, 440, 461, 469, 471, 472, 575, 575, 576, 578, 587, 588, 589, 595, 636, 642, 646, 652, 974, 976, 978, 982, 1016, 1017, 1021, 1024, 1052, 1060, 1083, 1145, 1171, 1171, 1188, 1224], "ζ = 1/2": [37, 37, 60, 60, 62, 62, 64, 64, 80, 80, 90, 90, 97, 97, 116, 116, 124, 124, 146, 146, 149, 149, 159, 159, 164, 164, 165, 165, 222, 222, 236, 236, 245, 245, 245, 245, 425, 425, 427, 427, 460, 460, 493, 493, 575, 575, 576, 576, 588, 588, 595, 595, 638, 638, 641, 641, 975, 975, 977, 977, 1016, 1016, 1019, 1019, 1063, 1063, 1123, 1123, 1170, 1170, 1197, 1197]}, "(0, 0, ζ)": {"ζ = 0": [0, 0, 0, 36, 42, 50, 57, 60, 75, 78, 89, 101, 104, 107, 109, 112, 113, 113, 115, 135, 141, 155, 156, 158, 163, 169, 169, 198, 213, 218, 220, 225, 230, 235, 270, 288, 422, 425, 429, 445, 451, 453, 460, 466, 574, 574, 575, 583, 586, 587, 587, 588, 632, 643, 655, 661, 973, 979, 981, 984, 1019, 1025, 1026, 1030, 1044, 1048, 1059, 1113, 1172, 1172, 1189, 1243], "ζ = 1/4*": [19, 22, 33, 45, 46, 55, 56, 63, 74, 83, 88, 94, 98, 106, 109, 109, 112, 116, 116, 137, 138, 148, 149, 158, 166, 170, 176, 195, 211, 218, 229, 232, 235, 239, 267, 282, 419, 425, 428, 446, 447, 450, 461, 465, 574, 575, 577, 583, 587, 587, 587, 588, 633, 640, 656, 660, 974, 979, 980, 984, 1025, 1026, 1027, 1032, 1042, 1046, 1070, 1108, 1173, 1174, 1191, 1231], "ζ = 1/2": [37, 37, 37, 37, 52, 52, 71, 71, 82, 82, 90, 90, 93, 93, 110, 110, 110, 110, 129, 129, 142, 142, 149, 149, 171, 171, 187, 187, 213, 213, 234, 234, 247, 247, 269, 269, 419, 419, 436, 436, 447, 447, 463, 463, 575, 575, 580, 580, 587, 587, 588, 588, 636, 636, 658, 658, 976, 976, 981, 981, 1025, 1025, 1037, 1037, 1039, 1039, 1092, 1092, 1174, 1174, 1207, 1207]}}, "density_of_states": {"bin_width_cm-1": 100, "percent_of_modes": [18, 20, 11, 0, 11, 11, 6, 0, 0, 6, 10, 5, 2]}, "mean_frequency_cm-1": 455, "mean_frequency_by_element_cm-1": {"Sn": 101, "S": 669, "O": 490}, "debye_temperature_of_the_mean_frequency_K": 873, "widest_gap_cm-1": 311, "branch_groups": [{"branches": 28, "range_cm-1": [0, 198], "kinetic_energy_percent": {"O": 51, "Sn": 38, "S": 11}}, {"branches": 8, "range_cm-1": [211, 288], "kinetic_energy_percent": {"O": 75, "Sn": 16}}, {"branches": 8, "range_cm-1": [418, 493], "kinetic_energy_percent": {"O": 98}}, {"branches": 8, "range_cm-1": [571, 598], "kinetic_energy_percent": {"O": 76, "S": 23}}, {"branches": 4, "range_cm-1": [632, 662], "kinetic_energy_percent": {"O": 79, "S": 20}}, {"branches": 4, "range_cm-1": [973, 985], "kinetic_energy_percent": {"O": 98}}, {"branches": 8, "range_cm-1": [1013, 1150], "kinetic_energy_percent": {"O": 56, "S": 43}}, {"branches": 4, "range_cm-1": [1170, 1245], "kinetic_energy_percent": {"O": 56, "S": 44}}], "zero_point_energy_meV_per_atom": 84.6, "vibrational_free_energy_meV_per_atom": {"50 K": 84, "100 K": 81, "200 K": 68, "298 K": 49, "600 K": -44, "1000 K": -218}, "vibrational_entropy_J_per_K_mol_atoms": {"50 K": 3.2, "100 K": 8.2, "200 K": 16.1, "298 K": 22.2, "600 K": 35.8, "1000 K": 47.4}, "isochoric_heat_capacity_J_per_K_mol_atoms": {"50 K": 5.1, "100 K": 9.2, "200 K": 13.8, "298 K": 16.9, "600 K": 21.7, "1000 K": 23.6}, "isochoric_specific_heat_at_298_K_J_per_g_K": 0.472, "mean_on_site_force_constant_N_per_m": {"Sn": 114, "S": 1177, "O": 343}, "rms_displacement_along_one_axis_at_298_K_Å": {"Sn": 0.135, "S": 0.112, "O": 0.147}, "rms_displacement_along_one_axis_at_0_K_Å": {"Sn": 0.045, "S": 0.046, "O": 0.068}, "rms_displacement_by_axis_at_298_K_Å": {"Sn": {"a": 0.131, "b": 0.131, "c": 0.143}, "S": {"a": 0.117, "b": 0.102, "c": 0.116}, "O": {"a": 0.152, "b": 0.141, "c": 0.147}}}, "measured": ["Measured: standard entropy 33.12 cal/(mol K) (298 K).", "Measured: standard entropy 33.12 cal/(mol K), or 23.1 J/(K·mol of atoms) (298 K)."], "ground_state": {"method": "r²SCAN+rVV10", "program": "dft", "energy_above_hull_meV_per_atom": 54, "magnetic_order": "none"}, "notes_on_the_results": {"notes": ["The zone's boundary is listed only where a wave doubles the cell. The softest mode there has 70% of its kinetic energy on Sn and 20% on O, and moves the atoms mostly along c. Sn moves furthest.", "The displacements are rough, since they rest on long waves that slide layers, chains or molecules past one another.", "The remaining notes are on the crystal's structure and ground state.", "The crystal's relaxation began in space group P2_1/c with 24 atoms in the primitive cell, and ended within 0.03 Å of the higher symmetry of space group Pnma."]}, "run_times": {"this_property": ["r²SCAN+rVV10 single point (24 atoms, 32 k-points): 20 s on 4 vCPUs (AMD EPYC).", "r²SCAN+rVV10 single point, 92 runs: from 7 s (24 atoms, 32 k-points) to 26 s (48 atoms, 16 k-points) on 16 vCPUs (AMD EPYC), summing to 25 min.", "r²SCAN DFPT permittivity and Born charges with their ground state (24 atoms, 36 k-points, further k-points of its own for the field's response): 22 s on 16 vCPUs (AMD EPYC).", "phonopy, phonon spectrum and thermal properties from given force constants (24 atoms): 8 s on 4 vCPUs (Intel Xeon).", "phonopy, phonon density of states from given force constants (24 atoms): 2 s on 4 vCPUs (Intel Xeon).", "phonopy, phonon dispersion from given force constants (24 atoms): 2 s on 4 vCPUs (Intel Xeon).", "Together these used 6.7 vCPU-hours."]}}